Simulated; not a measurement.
{"material": "amorphous SiO₂/largely crystalline HfO₂ with an oxide layer of 50% Dy and 50% Sm", "family": "dipole layers between amorphous silica and largely crystalline hafnia", "design": {"dopant": "Dy", "codopant": "Sm", "share": 50}, "added_cations_1e14_per_cm2": {"Dy": 3.63, "Sm": 3.63}, "method": "Learned potentials made this structure. NEP89 quenched the two films, and PET-MAD relaxed them, and then, with every mass set to 25 u, melted the middle of the stack at 5000 K, held it at 3200 K for 4.5 ps, cooled it to 1400 K in 9 ps and then to 100 K, and relaxed it. r²SCAN in our DFT code at 500 eV (PAW, Γ point, dipole correction) then relaxed it for up to 12 steps, towards 0.12 eV/Å. Atoms tagged 0 stayed where the potentials put them, and those tagged 2 moved as one body. The undoped stacks' and crystalline oxides' values were calculated beforehand in our DFT code, with the same PAW files. A threshold shift is the vacuum step of a blank, which is the same stack with a layer of HfO₂, less this stack's. The learned potential is poor for open 4f shells, so it melted Y in place of Dy, and only the DFT relaxation tells the two apart. There Dy is trivalent, with its 4f electrons held in the core, so their levels are left out of the gap. The learned potential is poor for open 4f shells, so it melted Y in place of Sm, and only the DFT relaxation tells the two apart. There Sm is trivalent, with its 4f electrons held in the core, so their levels are left out of the gap.", "check_against_measurements": "This method missed its check: for six elements, differences between mean shifts were 0.32 V off, where 0.25 was allowed and predicting no change gives 0.44. That supports a large change's direction, and not its size. The other quantities are unchecked. Measured with Dy alone, in other stacks: about −0.25 V from a 1 nm cap, of which an unknown share reached the interface (Van Elshocht et al., Journal of Vacuum Science and Technology B 27, 209, 2009). No measured shift was compared for Sm.", "limits": "There is no silicon channel, gate metal or fixed charge, and the layer was put at the interface by hand. The potentials have no explicit long-range electrostatics. PET-MAD's energies favour large dipoles more than r²SCAN's do, so it probably exaggerates differences between layers. The slab's free faces can set its gap. The melt's height is fixed by an assumed volume for each oxide, which the added thickness mostly repeats.", "note": "This is one small glass. Its step scatters from glass to glass by 0.6 to 1.2 V, depending on the layer, so only the mean of many is a prediction. A state's shares are as our DFT code divides it among the atoms, and another division would give other shares.", "caution": "Some of these results are doubtful; see the notes after them.", "zero_of_the_shifts": "The blank only adds HfO₂ to HfO₂, which should shift nothing, yet its vacuum step lies 0.26 ± 0.05 V from that of the stack with no layer, for an unknown cause. So the zero of these shifts is unsure by about that much, and those from the blank were mostly more negative than the measured ones.", "threshold_shift_of_all_cells_V": {"mean": -0.524, "standard_error": 0.077, "cells": 128, "mean_from_the_stack_with_no_layer": -0.259}, "r2SCAN": {"vacuum_step_hafnia_less_silica_eV": -2.143, "slab_gap_eV": 3.397, "highest_filled_state_shares": {"O": 0.95, "Si": 0.0, "Hf": 0.01, "Dy": 0.03, "Sm": 0.01}, "lowest_empty_state_shares": {"O": 0.4, "Si": 0.0, "Hf": 0.6, "Dy": 0.0, "Sm": 0.0}, "threshold_shift_V": 1.088, "largest_force_left_eV_per_angstrom": 0.088, "dopants": {"Dy": {"effective_coordination_number": 5.29, "oxygen_bond_angstrom": 2.276, "share_of_its_oxygens_on_Si": 0.53, "share_of_its_oxygens_on_Hf": 0.35}, "Sm": {"effective_coordination_number": 4.4, "oxygen_bond_angstrom": 2.275, "share_of_its_oxygens_on_Si": 0.47, "share_of_its_oxygens_on_Hf": 0.4}}, "Si_O_Si_bridges": 41, "oxygens_on_one_Si": 14, "O_O_bonds": 0}, "structure_from_the_learned_potentials": {"cell_angstrom": [10.5, 10.5, 29.0], "elements": "O Si O O O Si Si Si Si O O Si O O Si O O Si O O O Si O O O O O Si Si Si O O O O O Si O Si O Si O O O Si Si O O O Si Si O O Si O Si O O O O O O Si O O Si O O O O O O Si Hf O O Hf O Hf O Hf O O Hf O Hf O O O O O Hf Hf Hf O O Hf O O O Hf O Hf O Hf O O O O Hf Hf Hf Hf O Hf O O O Hf O O O O O Hf O Hf O O O O Hf O O O O Hf O O O O O Hf O O O O O O O O Dy O O Dy O Dy Sm Sm Dy Sm O O O Sm", "tags": "00010110100001111010110111100011010001011100000110011110100001100101011122221121112222111111222122112222111122111222211221212211111221112122221111111111111111111111", "positions_angstrom": [[9.705, 2.914, 5.101], [5.353, 4.503, 6.512], [2.316, 9.972, 5.626], [6.774, 3.352, 10.192], [0.91, 6.389, 7.441], [9.326, 4.509, 15.117], [6.873, 5.952, 13.685], [0.956, 6.766, 5.842], [1.437, 6.857, 11.539], [6.154, 0.969, 7.707], [7.594, 1.298, 5.539], [10.492, 2.656, 8.251], [0.578, 3.699, 7.156], [6.629, 7.956, 9.967], [5.247, 3.531, 9.479], [1.524, 7.162, 9.92], [2.195, 10.18, 10.142], [9.18, 1.547, 5.877], [5.173, 10.115, 9.948], [6.654, 5.392, 6.132], [2.106, 2.975, 11.386], [6.287, 9.308, 10.823], [1.204, 1.643, 8.629], [1.611, 0.556, 14.054], [8.678, 4.267, 11.584], [7.641, 10.218, 10.934], [8.355, 5.688, 14.433], [7.882, 5.614, 7.138], [3.874, 9.891, 6.162], [2.011, 6.292, 8.627], [3.272, 2.455, 14.798], [8.53, 5.99, 10.056], [5.508, 2.968, 5.995], [2.337, 5.516, 11.804], [10.183, 0.298, 5.528], [0.75, 9.684, 6.091], [4.953, 0.424, 5.459], [8.02, 7.429, 9.351], [9.308, 1.839, 7.476], [2.718, 4.302, 10.756], [10.12, 0.227, 9.969], [4.35, 4.239, 10.621], [0.666, 5.363, 5.019], [6.073, 1.426, 6.141], [3.725, 6.947, 6.324], [9.153, 5.271, 6.293], [5.13, 4.514, 8.133], [2.189, 4.789, 9.26], [3.022, 0.815, 14.907], [10.303, 4.247, 5.834], [4.221, 5.457, 5.867], [9.672, 3.368, 9.484], [1.03, 0.094, 9.127], [7.566, 6.575, 12.318], [8.248, 4.11, 9.834], [3.804, 10.355, 7.726], [9.761, 1.687, 13.015], [2.442, 7.147, 5.388], [4.506, 8.368, 6.087], [0.769, 9.697, 7.724], [0.193, 8.203, 5.625], [8.901, 5.902, 11.697], [6.056, 4.572, 13.58], [7.91, 7.113, 7.788], [4.909, 0.551, 8.676], [10.37, 6.453, 11.951], [7.689, 4.542, 8.359], [4.574, 2.057, 9.252], [3.37, 6.848, 7.921], [5.496, 9.091, 12.197], [9.179, 8.414, 9.787], [9.228, 9.7, 10.816], [0.883, 6.534, 23.543], [0.874, 2.532, 21.974], [0.882, 5.057, 22.159], [4.38, 1.28, 23.555], [9.669, 1.139, 20.048], [2.497, 10.157, 18.27], [2.632, 5.384, 23.975], [0.918, 2.266, 19.815], [0.846, 3.596, 18.304], [6.21, 8.905, 20.311], [6.13, 3.943, 22.449], [6.132, 0.132, 23.981], [0.879, 1.277, 23.554], [7.878, 10.311, 22.16], [7.443, 0.768, 14.157], [7.874, 3.395, 18.242], [7.949, 6.046, 18.403], [2.997, 5.276, 16.489], [6.281, 4.778, 18.466], [4.358, 2.518, 19.903], [7.881, 6.533, 23.545], [4.377, 7.781, 21.967], [0.88, 10.312, 22.153], [9.692, 4.926, 18.629], [2.629, 2.574, 23.929], [7.876, 2.533, 21.969], [0.872, 0.894, 18.31], [9.737, 10.247, 18.412], [6.133, 7.823, 23.922], [7.88, 1.282, 23.553], [4.382, 10.308, 22.166], [2.63, 3.942, 22.453], [0.881, 8.863, 18.205], [6.203, 3.641, 20.33], [7.803, 8.634, 18.132], [9.654, 6.39, 20.146], [6.13, 9.195, 22.45], [9.63, 9.198, 22.439], [6.221, 10.012, 18.412], [2.458, 4.902, 18.289], [8.343, 3.207, 15.043], [4.381, 6.528, 23.55], [2.624, 7.826, 23.92], [9.623, 2.578, 23.931], [7.876, 7.783, 21.96], [0.88, 7.555, 19.78], [2.576, 3.668, 20.312], [9.632, 5.388, 23.973], [4.38, 5.057, 22.16], [6.115, 10.478, 16.507], [9.631, 7.828, 23.91], [4.344, 7.764, 19.9], [4.377, 2.529, 21.97], [2.629, 9.194, 22.445], [0.791, 6.132, 18.319], [5.84, 1.179, 19.575], [9.59, 8.9, 20.177], [9.544, 0.299, 16.436], [7.911, 7.515, 19.848], [9.632, 0.134, 23.971], [6.131, 5.382, 23.973], [2.551, 8.94, 20.29], [4.355, 9.079, 18.346], [7.894, 2.198, 19.873], [2.626, 0.131, 23.974], [5.84, 6.441, 19.584], [7.88, 5.06, 22.157], [0.883, 7.782, 21.956], [6.128, 2.574, 23.924], [9.629, 3.945, 22.454], [9.593, 3.636, 20.284], [2.904, 1.174, 19.601], [4.392, 3.813, 18.344], [2.929, 0.272, 16.448], [2.873, 6.456, 19.581], [6.098, 5.138, 16.561], [0.164, 4.262, 14.316], [6.131, 7.081, 14.575], [3.196, 9.759, 12.007], [9.729, 9.306, 12.255], [2.045, 8.06, 12.378], [9.736, 10.224, 14.178], [7.908, 0.73, 18.42], [6.201, 9.464, 14.405], [4.465, 4.384, 15.298], [7.792, 1.484, 16.297], [7.845, 7.01, 16.251], [7.864, 2.514, 12.966], [4.118, 10.466, 14.037], [8.251, 8.708, 15.033], [9.446, 5.189, 16.572], [1.162, 2.668, 13.285]]}, "structure_after_r2SCAN": {"cell_angstrom": [10.5, 10.5, 29.0], "elements": "O Si O O O Si Si Si Si O O Si O O Si O O Si O O O Si O O O O O Si Si Si O O O O O Si O Si O Si O O O Si Si O O O Si Si O O Si O Si O O O O O O Si O O Si O O O O O O Si Hf O O Hf O Hf O Hf O O Hf O Hf O O O O O Hf Hf Hf O O Hf O O O Hf O Hf O Hf O O O O Hf Hf Hf Hf O Hf O O O Hf O O O O O Hf O Hf O O O O Hf O O O O Hf O O O O O Hf O O O O O O O O Dy O O Dy O Dy Sm Sm Dy Sm O O O Sm", "tags": "00010110100001111010110111100011010001011100000110011110100001100101011122221121112222111111222122112222111122111222211221212211111221112122221111111111111111111111", "positions_angstrom": [[9.705, 2.914, 5.101], [5.353, 4.503, 6.512], [2.316, 9.972, 5.626], [6.798, 3.33, 10.184], [0.91, 6.389, 7.441], [9.238, 4.421, 14.939], [6.826, 5.891, 13.517], [0.956, 6.766, 5.842], [1.443, 6.765, 11.553], [6.154, 0.969, 7.707], [7.594, 1.298, 5.539], [10.492, 2.656, 8.251], [0.578, 3.699, 7.156], [6.624, 7.94, 9.945], [5.265, 3.528, 9.464], [1.525, 7.116, 9.947], [2.143, 10.136, 10.146], [9.18, 1.547, 5.877], [5.195, 10.126, 9.939], [6.654, 5.392, 6.132], [2.157, 2.874, 11.207], [6.265, 9.274, 10.813], [1.204, 1.643, 8.629], [1.614, 0.418, 13.872], [8.683, 4.276, 11.559], [7.627, 10.187, 10.983], [8.302, 5.632, 14.274], [7.882, 5.614, 7.138], [3.874, 9.891, 6.162], [2.011, 6.292, 8.627], [3.191, 2.382, 14.683], [8.575, 5.998, 10.028], [5.508, 2.968, 5.995], [2.297, 5.383, 11.787], [10.183, 0.298, 5.528], [0.75, 9.684, 6.091], [4.953, 0.424, 5.459], [8.025, 7.431, 9.337], [9.308, 1.839, 7.476], [2.737, 4.246, 10.673], [10.084, 0.25, 9.951], [4.374, 4.249, 10.604], [0.666, 5.363, 5.019], [6.073, 1.426, 6.141], [3.725, 6.947, 6.324], [9.153, 5.271, 6.293], [5.13, 4.514, 8.133], [2.208, 4.775, 9.208], [2.963, 0.745, 14.799], [10.303, 4.247, 5.834], [4.221, 5.457, 5.867], [9.688, 3.373, 9.486], [1.006, 0.094, 9.118], [7.543, 6.605, 12.216], [8.268, 4.127, 9.819], [3.804, 10.355, 7.726], [9.656, 1.54, 12.842], [2.442, 7.147, 5.388], [4.506, 8.368, 6.087], [0.769, 9.697, 7.724], [0.193, 8.203, 5.625], [8.906, 5.904, 11.674], [6.035, 4.512, 13.339], [7.91, 7.113, 7.788], [4.909, 0.551, 8.676], [10.378, 6.406, 11.968], [7.689, 4.542, 8.359], [4.583, 2.054, 9.263], [3.37, 6.848, 7.921], [5.435, 9.02, 12.155], [9.168, 8.441, 9.729], [9.227, 9.686, 10.792], [0.725, 6.408, 23.389], [0.716, 2.406, 21.821], [0.724, 4.931, 22.005], [4.223, 1.154, 23.402], [9.536, 1.042, 19.903], [2.358, 10.049, 18.135], [2.474, 5.257, 23.821], [0.786, 2.16, 19.657], [0.709, 3.487, 18.148], [6.054, 8.788, 20.165], [5.972, 3.817, 22.295], [5.975, 0.006, 23.828], [0.721, 1.151, 23.401], [7.721, 10.184, 22.007], [7.386, 0.6, 14.041], [7.71, 3.26, 18.084], [7.792, 5.909, 18.283], [2.888, 5.313, 16.396], [6.123, 4.659, 18.31], [4.205, 2.416, 19.751], [7.723, 6.407, 23.392], [4.219, 7.654, 21.814], [0.723, 10.186, 22.0], [9.55, 4.811, 18.48], [2.471, 2.448, 23.776], [7.718, 2.407, 21.816], [0.738, 0.783, 18.173], [9.603, 10.149, 18.277], [5.975, 7.697, 23.769], [7.722, 1.155, 23.4], [4.224, 10.182, 22.013], [2.473, 3.815, 22.3], [0.742, 8.755, 18.065], [6.054, 3.533, 20.177], [7.638, 8.492, 17.972], [9.506, 6.28, 19.996], [5.972, 9.069, 22.297], [9.472, 9.072, 22.286], [6.076, 9.886, 18.266], [2.314, 4.816, 18.139], [8.264, 3.133, 14.782], [4.223, 6.402, 23.396], [2.466, 7.7, 23.767], [9.465, 2.451, 23.778], [7.718, 7.657, 21.807], [0.731, 7.441, 19.627], [2.421, 3.561, 20.17], [9.474, 5.262, 23.819], [4.222, 4.931, 22.006], [5.962, 10.365, 16.378], [9.473, 7.702, 23.757], [4.186, 7.653, 19.75], [4.219, 2.403, 21.816], [2.471, 9.068, 22.292], [0.634, 6.029, 18.166], [5.665, 1.076, 19.394], [9.424, 8.788, 20.03], [9.403, 0.241, 16.336], [7.762, 7.4, 19.696], [9.474, 0.007, 23.817], [5.973, 5.255, 23.82], [2.396, 8.835, 20.146], [4.199, 8.971, 18.207], [7.746, 2.082, 19.731], [2.468, 0.005, 23.82], [5.658, 6.332, 19.396], [7.722, 4.934, 22.004], [0.725, 7.656, 21.803], [5.97, 2.448, 23.771], [9.471, 3.819, 22.3], [9.428, 3.526, 20.131], [2.757, 1.071, 19.459], [4.232, 3.719, 18.204], [2.799, 0.217, 16.336], [2.704, 6.353, 19.452], [5.997, 4.976, 16.395], [0.132, 4.236, 14.225], [6.044, 6.948, 14.468], [3.092, 9.694, 12.031], [9.77, 9.202, 12.186], [2.094, 7.915, 12.432], [9.591, 10.135, 14.101], [7.758, 0.58, 18.338], [6.122, 9.343, 14.328], [4.299, 4.43, 15.016], [7.612, 1.491, 16.184], [7.73, 6.869, 16.129], [7.684, 2.34, 12.658], [4.109, 10.42, 13.991], [8.174, 8.578, 14.945], [9.279, 5.049, 16.432], [1.076, 2.588, 13.093]]}, "notes_on_the_results": {"known_limit": "Where our DFT code holds a lanthanide's 4f shell in the core, it uses pslibrary's PAW files with an added f projector. That projector was set by agreement with VASP, so a repeat in VASP isn't wholly independent. "}, "run_times": ["melt and quench of 2 cells with the learned potential PET-MAD, 64 runs (164 atoms): 3,714 to 6,602 s each on 4 vCPUs (AMD EPYC).", "r²SCAN relaxation in our DFT code, 128 runs (164 atoms): 125 to 1,239 s each on 16 vCPUs (AMD EPYC, Intel Xeon).", "HSE06 single point in our DFT code, 4 runs (164 atoms): 522 to 854 s each on 16 vCPUs (AMD EPYC, Intel Xeon)."]}